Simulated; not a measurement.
{"formula": "Cr2Mn4Al3C3", "space_group": "C2/c", "property": "altermagnetism and spin splitting", "method": {"name": "r²SCAN", "program": "The DFT code and BoltzTraP2 26.3.1", "known_error": "Its classing of a given order agreed with a second analysis for all 137 antiferromagnets in our tests, and r²SCAN overstated the largest splitting by 40% in the one metal that we set against photoemission (Yang et al., arXiv:2405.12575)."}, "notes": ["The remaining notes are on the crystal's structure and ground state.", "r²SCAN puts the magnetic metals Cr, Fe and Co too low in energy beside many of their compounds, so one that has been made can seem unstable, most of all where that element is among its competing phases.", "r²SCAN can give a metal moments that are too large, or that the real one lacks, and can choose the wrong order."], "caution": "Some of these results are doubtful; see the notes after them.", "values": {"is_altermagnet": true, "largest_spin_moment_within_a_sphere_μB": 2.67, "wave_type": "d", "mean_splitting_in_the_top_1_eV_of_filled_states_eV": 0.042, "mean_splitting_in_the_bottom_1_eV_of_empty_states_eV": 0.038, "largest_splitting_in_those_filled_states_eV": 0.201, "largest_spin_polarisation_of_a_current_percent": 10, "is_clearly_below_other_sorts_of_order": null, "best_other_order_less_best_altermagnet_meV_per_magnetic_atom": 6.7}, "structure": {"cell": {"a": 8.719, "b": 5.033, "c": 13.171, "beta": 102.83}, "sites": [["Cr", "8f", 0.0567, 0.0843, 0.9174], ["Mn", "8f", 0.1118, 0.4191, 0.0853], ["Mn", "8f", 0.2203, 0.4149, 0.4146], ["Al", "4e", 0, 0.5807, 0.25], ["Al", "8f", 0.1682, 0.0847, 0.2502], ["C", "4c", 0.25, 0.25, 0], ["C", "8f", 0.0825, 0.2476, 0.5]], "relaxed_in": "r²SCAN", "starting_structure": "a calculated one from the Open Quantum Materials Database"}, "ground_state": {"method": "r²SCAN", "program": "dft", "energy_above_hull_meV_per_atom": 13, "magnetic_order": "antiferromagnetic"}, "notes_on_the_results": {"notes": ["Those differ slightly, which adds to the error of any difference between the runs, and can by itself fail a check.", "In the calculated order, spins are parallel out to 4.02 Å, and opposed in all of the Mn1–Mn2 pairs at 4.23 Å and in all of the Cr–Cr pairs at 4.30 Å. An element's sites are numbered as they come in the structure. The real crystal's pattern can be another.", "It is an altermagnet, of d-wave type. No translation or inversion takes one spin's atoms to the other's, but a twofold rotation does. So the two spins' bands are split, with a sign that changes across two surfaces through Γ. Of the orders that were searched, the best that isn't an altermagnet lies 11 meV per Cr or Mn atom higher. An order that alternates from cell to cell is no altermagnet. For each of the 5 distinct ways to double the cell, the one that is most like this order was also run, with no atom moved from this order's own relaxed structure. The lowest of those, which alternates across the (001) planes, lies 6.7 meV per Cr or Mn atom higher. The energy that is given for the best other order counts the lowest of the doubled cells too.", "The splittings leave out spin–orbit coupling, and are between each band and the same band of the other spin at its k-point. A mean splitting is over a mesh of 251 k-points that is skewed to keep off the planes where symmetry allows no splitting. The largest splitting found in the top 1 eV of the filled states is 0.20 eV, between −0.06 and +0.14 eV from the Fermi level, at a point near k = (0.63, 0.2, −0.5). Bands are paired in order of energy, which understates a splitting where they cross. By BoltzTraP2, at 300 K and with one relaxation time for both spins, a current is polarised by up to 10%, one way roughly along [2 3 0] and the other way roughly along [2 −3 0]. Here k is in the reciprocal axes of the conventional cell."]}, "run_times": {"this_property": ["r²SCAN single point with band energies (24 atoms, 300 k-points, bands at 125 k-points, spin-polarised): 1.8 min on 16 vCPUs (Intel Xeon).", "BoltzTraP2, band interpolation and Boltzmann transport for one spin (24 atoms, 10 bands, 423 irreducible k-points): 3 s on 16 vCPUs (AMD EPYC).", "r²SCAN single point, 5 runs (spin-polarised): from 44 s (24 atoms, 192 k-points) to 3.4 min (48 atoms, 96 k-points) on 16 vCPUs (AMD EPYC), summing to 9.2 min.", "r²SCAN single point, with its SCF unconverged (48 atoms, 96 k-points, spin-polarised): 31 min on 16 vCPUs (Intel Xeon).", "r²SCAN single point (48 atoms, 96 k-points, spin-polarised): 26 min on 32 vCPUs (Intel Xeon).", "Together these used 25 vCPU-hours."]}}